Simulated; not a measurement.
{"material": "amorphous SiO₂/largely crystalline HfO₂ with an oxide layer of 75% Ag and 25% B", "family": "dipole layers between amorphous silica and largely crystalline hafnia", "design": {"dopant": "B", "codopant": "Ag", "share": 75}, "added_cations_1e14_per_cm2": {"Ag": 5.44, "B": 1.81}, "method": "Learned potentials made this structure. NEP89 quenched the two films, and PET-MAD relaxed them, and then, with every mass set to 25 u, melted the middle of the stack at 5000 K, held it at 3200 K for 4.5 ps, cooled it to 1400 K in 9 ps and then to 100 K, and relaxed it. r²SCAN at 500 eV (PAW, Γ point, dipole correction) then relaxed it for up to 12 steps, towards 0.12 eV/Å. Atoms tagged 0 stayed where the potentials put them, and those tagged 2 moved as one body. The undoped stacks' and crystalline oxides' values were calculated beforehand in the DFT code, with the same PAW files. A threshold shift is the vacuum step of a blank, which is the same stack with a layer of HfO₂, less this stack's.", "check_against_measurements": "This method missed its check: for six elements, differences between mean shifts were 0.32 V off, where 0.25 was allowed and predicting no change gives 0.44. That supports a large change's direction, and not its size. The other quantities are unchecked. No measured shift was compared for Ag. No measured shift was compared for B.", "limits": "There is no silicon channel, gate metal or fixed charge, and the layer was put at the interface by hand. The potentials have no explicit long-range electrostatics. PET-MAD's energies favour large dipoles more than r²SCAN's do, so it probably exaggerates differences between layers. The slab's free faces can set its gap. The melt's height is fixed by an assumed volume for each oxide, which the added thickness mostly repeats.", "note": "This is one small glass. Its step scatters from glass to glass by 0.6 to 1.2 V, depending on the layer, so only the mean of many is a prediction. A state's shares are as the DFT code divides it among the atoms, and another division would give other shares.", "zero_of_the_shifts": "The blank only adds HfO₂ to HfO₂, which should shift nothing, yet its vacuum step lies 0.26 ± 0.05 V from that of the stack with no layer, for an unknown cause. So the zero of these shifts is unsure by about that much, and those from the blank were mostly more negative than the measured ones.", "threshold_shift_of_all_cells_V": {"mean": -0.777, "standard_error": 0.094, "cells": 124, "mean_from_the_stack_with_no_layer": -0.51}, "r2SCAN": {"vacuum_step_hafnia_less_silica_eV": -0.924, "slab_gap_eV": 2.29, "highest_filled_state_shares": {"O": 0.46, "Si": 0.0, "Hf": 0.02, "Ag": 0.51, "B": 0.0}, "lowest_empty_state_shares": {"O": 0.4, "Si": 0.02, "Hf": 0.04, "Ag": 0.54, "B": 0.01}, "threshold_shift_V": -1.004, "largest_force_left_eV_per_angstrom": 0.863, "dopants": {"Ag": {"effective_coordination_number": 3.36, "oxygen_bond_angstrom": 2.384, "share_of_its_oxygens_on_Si": 0.27, "share_of_its_oxygens_on_Hf": 0.73}, "B": {"effective_coordination_number": 2.98, "oxygen_bond_angstrom": 1.37, "share_of_its_oxygens_on_Si": 0.33, "share_of_its_oxygens_on_Hf": 0.67}}, "Si_O_Si_bridges": 45, "oxygens_on_one_Si": 6, "O_O_bonds": 0}, "structure_from_the_learned_potentials": {"cell_angstrom": [10.5, 10.5, 28.0], "elements": "O O O O Si O O Si Si Si O O Si O O O O Si Si O O O O O Si Si O Si O O O O O Si Si Si O Si Si Si Si O O O O O O Si O O O O O O O O O O Si Si Si O O Si O O Si O O O Si O O O O O Hf O O Hf O O O O Hf O O O O O O O Hf O Hf O Hf O O Hf O O Hf Hf Hf Hf O Hf Hf O O Hf O O Hf O O O O O O Hf Hf O Hf O O O O O Hf Hf Hf O O Hf O Hf O O Hf O O O O Ag Ag B O Ag B Ag Ag O O O Ag O", "tags": "10110100000110001001000101100101011111111000110110010101111011101001000121111222212212211111221112221112111221121212212121112112121222221221122211111111111111", "positions_angstrom": [[2.283, 5.602, 10.28], [8.428, 9.501, 7.167], [1.304, 2.681, 9.285], [0.687, 8.064, 12.136], [6.46, 1.243, 5.691], [8.661, 8.132, 11.742], [7.334, 5.438, 5.408], [0.918, 10.482, 6.205], [5.293, 10.36, 7.935], [8.407, 6.592, 5.866], [3.147, 2.494, 5.774], [7.783, 9.948, 16.594], [7.246, 7.862, 10.992], [2.041, 4.934, 5.744], [6.105, 4.55, 7.657], [6.341, 0.931, 7.283], [3.781, 10.117, 11.958], [0.314, 2.493, 8.018], [7.405, 8.448, 7.863], [10.171, 9.163, 9.835], [0.814, 1.424, 6.927], [8.409, 8.034, 5.036], [5.873, 8.886, 7.474], [4.788, 5.264, 9.826], [0.693, 5.272, 6.612], [5.19, 10.204, 11.163], [5.2, 2.746, 9.499], [3.574, 0.929, 5.819], [9.287, 2.164, 8.411], [3.846, 4.994, 12.386], [3.861, 0.274, 7.295], [5.627, 1.199, 11.707], [2.281, 0.068, 5.307], [1.075, 9.354, 9.02], [1.513, 8.597, 13.405], [10.077, 8.01, 10.982], [6.464, 3.664, 11.675], [1.329, 6.551, 9.399], [8.948, 2.425, 10.003], [7.722, 4.748, 11.591], [2.791, 0.675, 12.776], [7.872, 6.982, 7.358], [10.147, 10.115, 5.256], [5.003, 0.852, 5.021], [6.179, 8.974, 11.573], [1.967, 8.058, 9.391], [0.218, 3.897, 7.276], [6.175, 2.36, 10.732], [2.166, 1.746, 11.694], [9.927, 5.966, 5.841], [1.153, 6.205, 7.839], [7.132, 6.216, 11.143], [7.592, 0.254, 5.03], [1.588, 10.207, 13.293], [3.555, 4.084, 7.784], [5.129, 10.341, 9.548], [4.092, 7.338, 11.266], [7.536, 1.7, 10.189], [1.194, 1.546, 10.444], [6.264, 4.364, 6.026], [3.755, 5.757, 10.972], [1.665, 0.198, 9.678], [10.377, 6.616, 10.172], [4.898, 4.13, 8.698], [10.115, 1.683, 10.885], [6.743, 2.852, 5.576], [3.355, 4.049, 6.159], [8.401, 4.77, 13.075], [0.94, 9.397, 7.409], [4.732, 4.597, 5.47], [8.635, 9.6, 5.558], [7.438, 8.312, 9.461], [4.527, 9.473, 21.164], [10.054, 9.358, 18.079], [1.124, 7.374, 17.88], [5.148, 5.858, 18.151], [1.809, 5.815, 18.946], [7.296, 0.726, 22.924], [1.998, 9.471, 20.958], [0.756, 2.473, 22.546], [7.295, 7.729, 22.935], [0.423, 4.352, 19.0], [7.295, 4.222, 22.93], [4.852, 4.227, 22.972], [4.359, 7.829, 17.664], [4.852, 7.721, 22.975], [4.531, 2.475, 21.159], [1.995, 5.469, 14.386], [3.618, 7.111, 15.966], [8.161, 4.212, 19.241], [2.429, 5.173, 17.144], [5.45, 0.108, 16.047], [6.001, 2.474, 22.552], [9.774, 9.472, 21.167], [4.292, 0.893, 17.647], [3.069, 2.417, 17.177], [7.279, 2.336, 18.793], [4.854, 0.726, 22.975], [7.247, 5.982, 20.975], [5.999, 9.473, 22.556], [10.272, 5.429, 16.068], [3.199, 7.572, 19.301], [9.504, 4.237, 17.468], [0.75, 5.974, 22.548], [4.236, 4.225, 17.378], [1.451, 9.389, 18.778], [8.52, 0.82, 19.357], [3.413, 7.723, 21.444], [5.995, 5.974, 22.556], [8.126, 2.762, 16.996], [5.441, 2.765, 18.112], [8.66, 7.725, 21.457], [0.944, 0.77, 18.927], [7.245, 9.475, 20.971], [7.093, 6.253, 18.778], [4.53, 5.975, 21.156], [10.108, 4.227, 22.977], [3.007, 7.929, 13.326], [2.049, 7.727, 22.922], [4.849, 4.447, 15.46], [9.776, 5.977, 21.163], [3.946, 5.813, 14.315], [8.13, 9.45, 18.594], [3.446, 0.945, 19.391], [3.416, 4.225, 21.44], [8.502, 7.6, 19.373], [3.322, 1.518, 14.012], [2.002, 2.476, 20.958], [3.145, 4.183, 19.317], [2.049, 4.22, 22.915], [1.344, 6.608, 15.946], [3.418, 0.724, 21.441], [8.664, 4.226, 21.455], [10.109, 0.725, 22.975], [9.778, 2.477, 21.163], [0.754, 9.471, 22.548], [0.854, 8.165, 14.794], [8.666, 0.725, 21.452], [2.049, 0.721, 22.912], [7.946, 5.699, 17.143], [1.681, 2.548, 18.754], [2.0, 5.98, 20.962], [10.107, 7.722, 22.979], [7.251, 2.479, 20.969], [0.375, 2.732, 17.049], [1.624, 2.27, 15.245], [9.891, 0.731, 16.682], [4.173, 7.624, 12.616], [3.171, 9.581, 17.556], [7.864, 3.351, 14.865], [6.553, 10.473, 16.787], [0.111, 4.984, 13.41], [4.956, 2.983, 13.628], [8.728, 3.99, 10.502], [6.334, 0.394, 18.18], [6.292, 8.138, 18.16], [8.009, 6.109, 14.978], [5.17, 7.168, 13.42]]}, "structure_after_r2SCAN": {"cell_angstrom": [10.5, 10.5, 28.0], "elements": "O O O O Si O O Si Si Si O O Si O O O O Si Si O O O O O Si Si O Si O O O O O Si Si Si O Si Si Si Si O O O O O O Si O O O O O O O O O O Si Si Si O O Si O O Si O O O Si O O O O O Hf O O Hf O O O O Hf O O O O O O O Hf O Hf O Hf O O Hf O O Hf Hf Hf Hf O Hf Hf O O Hf O O Hf O O O O O O Hf Hf O Hf O O O O O Hf Hf Hf O O Hf O Hf O O Hf O O O O Ag Ag B O Ag B Ag Ag O O O Ag O", "tags": "10110100000110001001000101100101011111111000110110010101111011101001000121111222212212211111221112221112111221121212212121112112121222221221122211111111111111", "positions_angstrom": [[2.252, 5.56, 10.23], [8.428, 9.501, 7.167], [1.275, 2.646, 9.32], [0.676, 8.166, 12.065], [6.46, 1.243, 5.691], [8.628, 8.11, 11.728], [7.334, 5.438, 5.408], [0.918, 10.482, 6.205], [5.293, 10.36, 7.935], [8.407, 6.592, 5.866], [3.147, 2.494, 5.774], [7.566, 8.967, 16.283], [7.213, 7.841, 10.972], [2.041, 4.934, 5.744], [6.105, 4.55, 7.657], [6.341, 0.931, 7.283], [3.717, 10.066, 11.91], [0.314, 2.493, 8.018], [7.405, 8.448, 7.863], [10.112, 9.133, 9.777], [0.814, 1.424, 6.927], [8.409, 8.034, 5.036], [5.873, 8.886, 7.474], [4.786, 5.312, 9.759], [0.693, 5.272, 6.612], [5.14, 10.158, 11.154], [5.154, 2.745, 9.509], [3.574, 0.929, 5.819], [9.287, 2.164, 8.411], [3.819, 4.768, 12.224], [3.861, 0.274, 7.295], [5.616, 1.153, 11.692], [2.281, 0.068, 5.307], [1.044, 9.345, 9.021], [1.469, 8.489, 13.422], [10.039, 8.011, 10.957], [6.452, 3.648, 11.652], [1.307, 6.548, 9.396], [8.905, 2.423, 9.986], [7.689, 4.756, 11.546], [2.764, 0.565, 12.834], [7.872, 6.982, 7.358], [10.147, 10.115, 5.256], [5.003, 0.852, 5.021], [6.117, 8.916, 11.572], [1.942, 8.054, 9.395], [0.218, 3.897, 7.276], [6.146, 2.346, 10.726], [2.033, 1.636, 11.81], [9.927, 5.966, 5.841], [1.153, 6.205, 7.839], [7.077, 6.208, 11.069], [7.592, 0.254, 5.03], [1.614, 10.098, 13.478], [3.555, 4.084, 7.784], [5.113, 10.325, 9.542], [4.017, 7.238, 11.318], [7.494, 1.691, 10.151], [1.132, 1.516, 10.492], [6.264, 4.364, 6.026], [3.724, 5.684, 10.914], [1.61, 0.18, 9.71], [10.358, 6.606, 10.176], [4.898, 4.13, 8.698], [10.048, 1.674, 10.895], [6.743, 2.852, 5.576], [3.355, 4.049, 6.159], [8.378, 4.855, 12.993], [0.94, 9.397, 7.409], [4.732, 4.597, 5.47], [8.635, 9.6, 5.558], [7.426, 8.335, 9.457], [4.457, 8.94, 20.928], [9.931, 8.897, 17.769], [0.96, 6.837, 17.697], [5.062, 5.369, 17.895], [1.779, 5.318, 18.709], [7.226, 0.193, 22.688], [1.928, 8.938, 20.722], [0.686, 1.94, 22.31], [7.226, 7.196, 22.7], [0.369, 3.879, 18.802], [7.226, 3.689, 22.694], [4.783, 3.694, 22.737], [4.281, 7.474, 17.379], [4.782, 7.188, 22.739], [4.461, 1.942, 20.923], [1.944, 5.051, 14.185], [3.444, 6.623, 15.802], [8.094, 3.687, 19.021], [2.345, 4.636, 16.896], [5.096, -1.284, 16.108], [5.931, 1.94, 22.317], [9.704, 8.939, 20.931], [4.168, 0.321, 17.383], [2.98, 1.873, 16.958], [7.226, 1.834, 18.493], [4.784, 0.192, 22.739], [7.177, 5.449, 20.739], [5.93, 8.94, 22.32], [10.194, 4.99, 15.854], [3.111, 7.093, 19.042], [9.447, 3.767, 17.267], [0.681, 5.44, 22.313], [4.171, 3.707, 17.204], [1.308, 8.855, 18.583], [8.376, 0.268, 19.116], [3.343, 7.19, 21.208], [5.925, 5.441, 22.32], [8.103, 2.314, 16.778], [5.373, 2.2, 17.828], [8.59, 7.192, 21.221], [0.923, 0.261, 18.778], [7.176, 8.942, 20.735], [6.976, 5.738, 18.586], [4.46, 5.442, 20.92], [10.038, 3.694, 22.741], [2.951, 7.833, 13.359], [1.979, 7.193, 22.686], [4.86, 4.017, 15.288], [9.706, 5.444, 20.927], [3.92, 5.38, 14.159], [8.042, 8.894, 18.37], [3.526, 0.354, 19.145], [3.346, 3.691, 21.205], [8.46, 7.076, 19.139], [3.463, 1.364, 14.01], [1.933, 1.943, 20.722], [3.094, 3.648, 19.078], [1.979, 3.687, 22.679], [1.255, 6.194, 15.747], [3.348, 0.19, 21.205], [8.594, 3.692, 21.22], [10.039, 0.192, 22.74], [9.708, 1.944, 20.927], [0.684, 8.938, 22.312], [0.722, 7.829, 14.684], [8.596, 0.192, 21.217], [1.979, 0.188, 22.676], [7.843, 5.219, 16.935], [1.57, 2.065, 18.497], [1.93, 5.447, 20.726], [10.037, 7.188, 22.744], [7.181, 1.946, 20.733], [0.315, 2.277, 16.853], [1.708, 2.621, 14.946], [9.85, 0.277, 16.524], [4.087, 7.447, 12.681], [2.87, 9.098, 17.326], [7.415, 4.014, 14.919], [6.34, 9.47, 16.564], [0.02, 4.724, 13.224], [5.376, 2.391, 13.784], [8.688, 3.992, 10.447], [6.316, -0.134, 17.648], [6.184, 7.625, 18.126], [8.287, 6.817, 15.176], [5.061, 6.886, 13.447]]}, "run_times": ["melt and quench of 2 cells with the learned potential PET-MAD, 64 runs (158 atoms): 3,214 to 6,331 s each on 4 vCPUs (AMD EPYC, Intel Xeon).", "r²SCAN relaxation, 126 runs (158 atoms): 135 to 856 s each on 16 vCPUs (AMD EPYC, Intel Xeon).", "HSE06 single point, 4 runs (158 atoms): 378 to 540 s each on 16 vCPUs (AMD EPYC)."]}